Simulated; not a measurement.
{"formula": "Pt6Ge2Si", "space_group": "P-62m", "property": "plasma frequency and Fermi velocity", "method": {"name": "r²SCAN", "program": "The DFT code and BoltzTraP2 26.3.1", "known_error": "In our tests on 28 metals, its plasma frequencies missed the measured ones by 13% in the median and were mostly too high, most of all in the magnets Fe and FeSn, at 1.7 and 2.6 times the measured."}, "notes": ["BoltzTraP2 interpolated the bands from 312 irreducible k-points. The sums over the Fermi surface are at 300 K, without spin–orbit coupling. The plasma frequency is Drude's, unscreened. All electrons are taken to have one mean free path λ, which isn't calculated. Correlations that make electrons heavier are left out."], "values": {"plasma_frequency_eV": 3.93, "rms_fermi_velocity_1e5_m_per_s": 6.61, "resistivity_times_mean_free_path_1e-16_ohm_m2": 21.6, "lowest_plasma_frequency_eV": 3.69, "highest_plasma_frequency_eV": 4.38, "resistivity_times_mean_free_path_along_best_axis_1e-16_ohm_m2": 16.8, "resistivity_times_mean_free_path_along_worst_axis_1e-16_ohm_m2": 25.0}, "structure": {"cell": {"a": 6.596, "c": 3.612}, "sites": [["Pt", "3f", 0.2667, 0, 0], ["Pt", "3g", 0.6215, 0, 0.5], ["Ge", "2c", "1/3", "2/3", 0], ["Si", "1b", 0, 0, 0.5]], "relaxed_in": "r²SCAN", "starting_structure": "a calculated one from the Open Quantum Materials Database"}, "ground_state": {"method": "r²SCAN", "program": "dft", "energy_above_hull_meV_per_atom": 73, "magnetic_order": "none"}, "notes_on_the_results": {"notes": ["The plasma frequency is 3.69 eV in the ab plane and 4.38 along c, with a root mean square of 3.93. On their own k-mesh, these sums have 0.21 states per eV and atom at the Fermi level.", "The resistivity times λ is 25.0 × 10⁻¹⁶ Ω m² in the ab plane and 16.8 along c, with a harmonic mean of 21.6."]}, "run_times": {"this_property": ["r²SCAN single point with band energies, 2 runs (9 atoms, 396 k-points): 25 s (bands at 56 k-points) and 35 s (bands at 140 k-points) on 4 vCPUs (AMD EPYC).", "r²SCAN single point with band energies, 3 runs (9 atoms, 396 k-points): from 16 s (bands at 312 k-points) to 22 s (bands at 320 k-points) on 16 vCPUs (AMD EPYC), summing to 58 s.", "BoltzTraP2, band interpolation and Boltzmann transport, 3 runs (9 atoms, 4 bands): from 8 s (56 irreducible k-points) to 8 s (312 irreducible k-points) on 4 vCPUs (AMD EPYC), summing to 24 s.", "Together these used 21 vCPU-minutes."]}}